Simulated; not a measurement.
{"formula": "C17H10N4O5", "space_group": "C2/c", "property": "Bader charges", "method": {"name": "r²SCAN+rVV10, with Bader's analysis of the density", "program": "our DFT code", "known_error": "In our tests on over 100 crystals, our DFT code's and VASP's mean charges of an element differed by 0.01 e in the median, and by about 0.3 e at most, in perchlorates, where our DFT code's match a calculation with all the electrons."}, "notes": ["Sites are numbered by element in the order of the structure's list, and are given only where an element's atoms differ by 0.05 e or more.", "A Bader charge is not an oxidation state: in a salt it's usually smaller, and in an alloy it also counts how the atoms share the space.", "Our own script averages the atoms' charges, and gives any maximum of the density on a bond between two like atoms of a non-metal or metalloid to those atoms.", "The remaining notes are on the crystal's structure and ground state.", "In a crystal of molecules, the gap in r²SCAN+rVV10 was typically 35 to 45% narrower than by G₀W₀ in our tests."], "structure": {"cell": {"a": 11.142, "b": 10.438, "c": 11.868, "beta": 109.57}, "sites": [["C", "4e", 0, 0.095, 0.25], ["C", "8f", 0.0444, 0.0938, 0.8909], ["C", "8f", 0.0786, 0.0255, 0.3595], ["C", "8f", 0.0836, 0.2735, 0.0357], ["C", "8f", 0.1156, 0.1479, 1.0006], ["C", "8f", 0.1848, 0.0905, 0.4378], ["C", "8f", 0.2133, 0.36, 0.8073], ["C", "8f", 0.2199, 0.081, 0.0794], ["C", "8f", 0.2448, 0.4615, 0.4537], ["H", "8f", 0.0391, 0.1443, 0.6659], ["H", "8f", 0.079, 0.3794, 0.6526], ["H", "8f", 0.1457, 0.4055, 0.1694], ["H", "8f", 0.1619, 0.4123, 0.395], ["H", "8f", 0.2106, 0.1824, 0.4101], ["O", "4e", 0, 0.2123, 0.25], ["O", "8f", 0.0093, 0.3399, 0.5223], ["O", "8f", 0.1223, 0.4283, 0.729], ["N", "8f", 0.1653, 0.3184, 0.1405], ["N", "8f", 0.2381, 0.2453, 0.7785]], "relaxed_in": "r²SCAN+rVV10", "starting_structure": "a measured one from the Crystallography Open Database"}, "values": {"mean_charges_e": {"C": 0.37, "H": 0.31, "O": -1.23, "N": -0.81}, "charges_of_unlike_sites_e": {"C1": 1.0, "C2": -0.02, "C3": -0.04, "C4": 1.46, "C5": -0.02, "C6": -0.02, "C7": 1.31, "C8": -0.01, "C9": 0.01, "H1": 0.12, "H2": 0.67, "H3": 0.51, "H4": 0.12, "H5": 0.11, "O1": -1.16, "O2": -1.25, "O3": -1.24, "N1": -0.84, "N2": -0.78}, "mean_basin_volumes_Å3": {"C": 8.8, "H": 4.2, "O": 16.6, "N": 12.6}}, "ground_state": {"method": "r²SCAN+rVV10", "program": "our DFT code", "energy_above_hull_meV_per_atom": 240, "magnetic_order": "none"}, "notes_on_the_results": {"notes": ["The remaining notes are on the crystal's structure and ground state.", "Its volume ends 6% smaller than in the measured structure from which it began. The calculation leaves out thermal and zero-point expansion."]}, "run_times": {"this_property": ["Our DFT code, r²SCAN+rVV10 single point with Bader charges (72 atoms, 64 k-points): 75 s on 16 vCPUs (Intel Xeon)."]}}